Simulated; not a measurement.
{"formula": "YZrNi8B2", "space_group": "P6/mmm", "property": "Bader charges", "method": {"name": "r²SCAN, with Bader's analysis of the density", "program": "our DFT code", "known_error": "In our tests on over 100 crystals, our DFT code's and VASP's mean charges of an element differed by 0.01 e in the median, and by about 0.3 e at most, in perchlorates, where our DFT code's match a calculation with all the electrons."}, "notes": ["A Bader charge is not an oxidation state: in a salt it's usually smaller, and in an alloy it also counts how the atoms share the space.", "Our own script averages the atoms' charges, and gives any maximum of the density on a bond between two like atoms of a non-metal or metalloid to those atoms.", "Electrons between the atoms, as in an electride, count as an atom's unless the density has a maximum there."], "values": {"mean_charges_e": {"Y": 1.7, "Zr": 1.75, "Ni": -0.35, "B": -0.31}, "mean_basin_volumes_Å3": {"Y": 14.1, "Zr": 13.2, "Ni": 12.5, "B": 7.5}}, "structure": {"cell": {"a": 4.873, "c": 6.899}, "sites": [["Y", "1a", 0, 0, 0], ["Zr", "1b", 0, 0, 0.5], ["Ni", "2c", "1/3", "2/3", 0], ["Ni", "6i", 0.5, 0, 0.2929], ["B", "2d", "1/3", "2/3", 0.5]], "relaxed_in": "r²SCAN", "starting_structure": "a calculated one, made by putting other elements into a structure from the Materials Project or the Crystallography Open Database and relaxing it with the learned potential PET-OMat"}, "ground_state": {"method": "r²SCAN", "program": "our DFT code", "energy_above_hull_meV_per_atom": 17, "magnetic_order": "none"}, "run_times": {"this_property": ["Our DFT code, r²SCAN single point with Bader charges (12 atoms, 700 k-points): 45 s on 4 vCPUs (AMD EPYC)."]}}